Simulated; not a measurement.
{"formula": "Y3ScS6", "space_group": "P2_1/m", "property": "Seebeck coefficient against doping and temperature", "of": {"carriers": "electrons"}, "method": {"name": "Boltzmann equation at a constant relaxation time, on r²SCAN's bands with spin–orbit coupling", "program": "The DFT code and BoltzTraP2 26.3.1", "known_error": "In our only tests with gaps over 1 eV in r²SCAN, on three oxides and TiCoSb, whose gaps reach 2.2 eV, it fell short of all 14 measured coefficients, typically by a third. Our checks add no k-points between the lines that a note describes, so a value can occasionally be off by several times what they show, above all where many bands cross near an edge, as in a supercell."}, "notes": ["Each mass is that of one parabolic band with as many electrons and the same conductivity or Seebeck coefficient.", "While one sign of carrier conducts, the coefficient depends on how the relaxation time changes with energy, and not on its length. The second set of values has scattering in proportion to the density of states, which in doped crystals missed measurements by more, nearly always falling short, and sometimes had the wrong sign.", "The highest power factor is sought among the dopings of 10¹⁷ to 10²¹ per cm³ that give the coefficient the carriers' own sign, and leave the Fermi level within 0.5 eV of the gap.", "Doping only moves the Fermi level in the static crystal's bands, which is crude at 10²¹ per cm³. Phonon drag and polarons are left out, and whether the crystal can be so doped or so heated isn't calculated.", "The remaining notes are on the crystal's structure and ground state.", "The gap in r²SCAN is typically 20 to 30% too narrow, by our tests."], "caution": "Some of these results are doubtful; see the notes after them.", "structure": {"cell": {"a": 10.799, "b": 3.874, "c": 11.169, "beta": 108.26}, "sites": [["Y", "2e", 0.0471, 0.25, 0.1974], ["Y", "2e", 0.4388, 0.25, 0.3343], ["Y", "2e", 0.6845, 0.25, 0.0089], ["Sc", "2e", 0.1538, 0.25, 0.5825], ["S", "2e", 0.1107, 0.25, 0.9585], ["S", "2e", 0.3858, 0.25, 0.56], ["S", "2e", 0.4787, 0.25, 0.1131], ["S", "2e", 0.7447, 0.25, 0.7752], ["S", "2e", 0.8099, 0.25, 0.2633], ["S", "2e", 0.92, 0.25, 0.5908]], "relaxed_in": "r²SCAN", "starting_structure": "a guess, made by putting other elements into another crystal's structure, and relaxing or resizing it with learned potentials"}, "values": {"net_doping_per_cm3": [1e+18, 1e+19, 1e+20, 1e+21], "seebeck_coefficient_microvolt_per_K": {"300 K": [-502, -306, -127, -17], "600 K": [-581, -383, -190, -38], "900 K": [-619, -422, -226, -59]}, "seebeck_coefficient_with_scattering_by_density_of_states_microvolt_per_K": {"300 K": [-461, -265, -93, -16], "600 K": [-546, -349, -162, -30], "900 K": [-593, -397, -206, -44]}, "seebeck_coefficient_by_axis_microvolt_per_K": {"best conducting": {"300 K": [-503, -307, -130, -18], "600 K": [-588, -390, -198, -39], "900 K": [-630, -433, -237, -61]}, "second": {"300 K": [-500, -304, -127, -11], "600 K": [-574, -376, -182, -24], "900 K": [-603, -408, -210, -42]}, "third": {"300 K": [-503, -305, -109, -26], "600 K": [-554, -355, -154, -59], "900 K": [-581, -389, -190, -89]}}, "conductivity_over_relaxation_time_1e18_per_ohm_m_s": {"300 K": [0.031, 0.31, 3.0, 19], "600 K": [0.029, 0.29, 2.8, 19], "900 K": [0.026, 0.26, 2.6, 19]}, "conductivity_over_relaxation_time_by_axis_1e18_per_ohm_m_s": {"best conducting": {"300 K": [0.058, 0.58, 5.6, 45], "600 K": [0.055, 0.55, 5.3, 45], "900 K": [0.052, 0.52, 5.1, 44]}, "second": {"300 K": [0.026, 0.25, 2.4, 9.3], "600 K": [0.023, 0.23, 2.2, 10], "900 K": [0.02, 0.2, 1.9, 10]}, "third": {"300 K": [0.011, 0.11, 1.0, 1.9], "600 K": [0.009, 0.089, 0.79, 2.5], "900 K": [0.0071, 0.07, 0.63, 3.0]}}, "undoped_seebeck_coefficient_microvolt_per_K": {"600 K": 55, "900 K": -14}, "undoped_seebeck_coefficient_with_scattering_by_density_of_states_microvolt_per_K": {"600 K": 58, "900 K": -45}, "undoped_seebeck_coefficient_by_axis_microvolt_per_K": {"best conducting": {"600 K": 686, "900 K": -438}, "second": {"600 K": -641, "900 K": 403}, "third": {"600 K": 35, "900 K": 138}}, "undoped_conductivity_over_relaxation_time_1e18_per_ohm_m_s": {"600 K": 1.4e-05, "900 K": 0.0016}, "undoped_conductivity_over_relaxation_time_by_axis_1e18_per_ohm_m_s": {"best conducting": {"600 K": 1.9e-05, "900 K": 0.0022}, "second": {"600 K": 1.7e-05, "900 K": 0.002}, "third": {"600 K": 6.3e-06, "900 K": 0.0007}}, "undoped_carriers_of_each_sign_per_cm3": {"600 K": 240000000000000.0, "900 K": 3.1e+16}, "fermi_level_above_the_conduction_band_bottom_eV": {"300 K": [-0.09, -0.03, 0.06, 0.35], "600 K": [-0.23, -0.11, 0.03, 0.35], "900 K": [-0.39, -0.21, -0.02, 0.34]}, "conductivity_mass_in_electron_masses": {"300 K": [0.9, 0.9, 0.93, 1.5], "600 K": [0.98, 0.98, 1.0, 1.5], "900 K": [1.1, 1.1, 1.1, 1.5]}, "seebeck_mass_in_electron_masses": {"300 K": [1.1, 1.1, 1.0, 0.56], "600 K": [0.98, 0.98, 0.95, 0.63], "900 K": [0.89, 0.89, 0.86, 0.67]}, "highest_power_factor_over_relaxation_time_1e10_W_per_m_K2_s": {"300 K": 4.9, "600 K": 10, "900 K": 14}, "doping_at_that_power_factor_per_cm3": {"300 K": 7e+19, "600 K": 1e+20, "900 K": 2e+20}, "seebeck_coefficient_at_that_power_factor_microvolt_per_K": {"300 K": -148, "600 K": -168, "900 K": -176}, "gap_of_these_bands_eV": 1.32}, "ground_state": {"method": "r²SCAN", "program": "dft", "energy_above_hull_meV_per_atom": 12, "magnetic_order": "none"}, "notes_on_the_results": {"notes": ["The bands have a gap of 1.32 eV, against a gap of 1.33 eV without spin–orbit coupling.", "Within 0.3 eV of their bottom, the conduction bands have minima at Γ (one valley).", "The sums count the calculated bands' states within 1.2 eV of the band edges, with BoltzTraP2's limit on the Fermi function's argument (fd._FD_XMAX) set to 60. For the second set, our script finds the mean squared velocity at each energy in bins of 0.005 meV, on up to eight randomly shifted k-meshes.", "BoltzTraP2 interpolated the bands from 407 k-points that symmetry leaves distinct, and misses further points near the edges by about 1 meV. The crystal's lattice planes lie up to 10.6 Å apart, so each k-point near a band edge was put on a line of 12 across the zone, at right angles to those planes. As a check, the sums were repeated with lines of half as many, and with a Fourier series that is smoother from one line to the next, each time with other random shifts. That changes the given tables of Seebeck coefficients and conductivities by 4% or less, with a coefficient's size taken as at least 86 μV/K and at most 500.", "The undoped values hang on the gap, and the coefficient above all on the assumption that electrons and holes have the same relaxation time. At 600 and 900 K they hold only for a perfect crystal, since a real one's defects can outnumber so few carriers. At 300 K so few carriers cross the gap that they aren't given.", "The values without an axis are for grains of all orientations side by side. In so low a symmetry the axes are the conductivity's principal ones, which are found anew at each doping and temperature. It can conduct under 5% as well along the third as it does at best, so the coefficient there is of little use, and a few carriers of the other sign can set it."]}, "run_times": {"this_property": ["r²SCAN+SOC single point with band energies, 3 runs (20 atoms, 24 k-points): from 15 s (bands at 30 k-points) to 75 s (bands at 85 k-points) on 16 vCPUs, summing to 2.5 min.", "r²SCAN+SOC single point with band energies (20 atoms, 24 k-points, bands at 238 k-points): 97 s on 16 vCPUs (Intel Xeon).", "BoltzTraP2, band interpolation and Boltzmann transport, 3 runs (20 atoms, 13 bands): from 13 s (407 irreducible k-points) to 14 s (350 irreducible k-points) on 4 vCPUs (AMD EPYC), summing to 41 s.", "BoltzTraP2, band interpolation and search for valleys (20 atoms, 13 bands, 175 irreducible k-points): 3 s on 4 vCPUs (AMD EPYC).", "Together these used 68 vCPU-minutes."]}}